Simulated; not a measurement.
{"formula": "La5AgSi3", "space_group": "P-62m", "property": "relaxed structure and formation energy", "method": {"name": "r²SCAN", "program": "dft", "known_error": "On alloys and other crystals with few anions or none in our tests, it missed measured formation enthalpies by 0.05 eV per atom and volumes by 1.5% on average. Its competing phases and elements may have used any of our builds. Put on one zero, their energies agreed within 0.13 meV per atom in nine of ten, but about one magnetic run in fifty ended in another state."}, "notes": ["A learned potential took the relaxation's first steps, and DFT finished it. No distortion of lower symmetry was looked for, except any that an order of spins or orbitals brings, so the crystal may be unstable against one.", "The hull is built from a list of measured and predicted phases of these elements, in the same method. Most of those were relaxed by a learned potential and then loosely by DFT, which in a few left the potential's cell as it was.", "In our tests the cohesive energies of 22 transition metals missed by 0.4 eV per atom on average, and a compound carries its elements' errors in proportion.", "The states at the Fermi level are averaged over about 0.1 eV.", "A label such as La1 counts that element's sites, in the structure's order.", "The formation energy is relative to double hcp La, fcc Ag and diamond Si.", "r²SCAN can give a metal moments that are too large, or that the real one lacks, and can choose the wrong order."], "values": {"formation_energy_eV_per_atom": -0.561, "energy_above_hull_meV_per_atom": 91, "cohesive_energy_eV_per_atom": 4.62, "band_gap_eV": 0.0, "states_at_fermi_level_per_eV_per_atom": 0.41, "unenhanced_sommerfeld_coefficient_mJ_per_K2_per_mol_of_atoms": 0.97, "density_g_per_cm3": 5.85, "volume_Å3_per_atom": 27.98, "magnetic_order": "ferromagnetic", "kind_of_order_is_decided_in_this_method": true, "net_moment_μB_per_formula_unit": 1.76, "dimensions_of_bonding": 3, "is_polar": false, "nearest_neighbours_Å": {"Ag–Ag": 2.85, "La–Ag": 3.11, "La–Si": 3.12, "La–La": 3.15}, "neighbours": {"La1": "5 Si (2 at 3.16, 1 at 3.23 and 2 at 3.49 Å), 2 Ag at 3.17 Å and 4 La at 3.77 Å", "La2": "2 Ag at 3.11 Å, 5 Si (1 at 3.12, 2 at 3.13 and 2 at 3.47 Å) and 4 La at 3.73 Å", "La3": "8 La (1 at 3.15 and 7 at 3.61 to 3.77 Å) and 6 Si (3 at 3.29 and 3 at 3.46 Å)", "Ag": "1 Ag at 2.85 Å and 6 La (3 at 3.11 and 3 at 3.17 Å)", "Si1": "9 La at 3.16 to 3.47 Å", "Si2": "9 La at 3.12 to 3.49 Å"}, "shortest_distances_of_other_pairs_Å": {"Ag–Si": 3.68}, "lowest_mixture_of_other_formulas": [{"formula": "La4Si3", "space_group": "I-43d", "share_of_atoms": 0.778, "formation_energy_eV_per_atom": -0.762, "structure_is_by_analogy": true}, {"formula": "LaAg", "space_group": "Pnma", "share_of_atoms": 0.222, "formation_energy_eV_per_atom": -0.268, "structure_is_by_analogy": true}], "energy_above_that_mixture_meV_per_atom": 91}, "structure": {"cell": {"a": 9.279, "c": 6.756}, "sites": [["La", "3f", 0.2697, 0, 0], ["La", "3g", 0.7016, 0, 0.5], ["La", "4h", "1/3", "2/3", 0.2329], ["Ag", "2e", 0, 0, 0.2892], ["Si", "3f", 0.6174, 0, 0], ["Si", "3g", 0.3656, 0, 0.5]], "relaxed_in": "r²SCAN", "before_relaxation": {"source": "a guess, made by putting other elements into another crystal's structure, and relaxing or resizing it with learned potentials", "space_group": "P6_3/mcm", "cell": {"a": 9.153, "c": 6.856}, "sites": [["La", "4d", "1/3", "2/3", 0], ["La", "6g", 0.2806, 0, 0.25], ["Ag", "2b", 0, 0, 0], ["Si", "6g", 0.6243, 0, 0.25]]}}, "notes_on_the_results": {"notes": ["The crystal's relaxation began in space group P6_3/mcm with 18 atoms in the primitive cell, and didn't keep that symmetry.", "Another structure of this formula, one built by analogy with a form of La₅AgPb₃, in space group P6_3/mcm, lies 7 meV per atom above the crystal."]}, "run_times": {"relaxation_and_ground_state": ["The learned potential PET-MAD, first guess at the structure, which DFT may not use (18 atoms): 12 s on 4 vCPUs (AMD EPYC).", "r²SCAN single point, 2 runs (18 atoms): 29 s (150 k-points, light settings) and 60 s (36 k-points, spin-polarised) on 4 vCPUs (Intel Xeon).", "r²SCAN single point, 19 runs (spin-polarised): from 22 s (18 atoms, 150 k-points, light settings) to 6.3 min (36 atoms, 108 k-points, light settings) on 16 vCPUs (Intel Xeon), summing to 38 min.", "r²SCAN relaxation, 4 runs (spin-polarised): from 31 s (18 atoms, 96 k-points, 5 steps) to 7.2 min (36 atoms, 144 k-points, 4 steps) on 16 vCPUs, summing to 17 min.", "r²SCAN single point, 3 runs (spin-polarised, light settings): from 83 s (18 atoms, 150 k-points) to 3.9 min (36 atoms, 108 k-points) on 16 vCPUs (Intel Xeon), summing to 7.9 min.", "r²SCAN single point with band energies (18 atoms, 216 k-points, bands at 68 k-points, spin-polarised): 2.5 min on 16 vCPUs (Intel Xeon).", "Together these used 17 vCPU-hours."]}}